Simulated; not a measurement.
{"material": "amorphous SiO₂/largely crystalline HfO₂ with an oxide layer of 75% V and 25% Lu", "family": "dipole layers between amorphous silica and largely crystalline hafnia", "design": {"dopant": "Lu", "codopant": "V", "share": 75}, "added_cations_1e14_per_cm2": {"Lu": 1.81, "V": 5.44}, "method": "Learned potentials made this structure. NEP89 quenched the two films, and PET-MAD relaxed them, and then, with every mass set to 25 u, melted the middle of the stack at 5000 K, held it at 3200 K for 4.5 ps, cooled it to 1400 K in 9 ps and then to 100 K, and relaxed it. r²SCAN at 500 eV (PAW, Γ point, dipole correction) then relaxed it for up to 12 steps, towards 0.12 eV/Å. Atoms tagged 0 stayed where the potentials put them, and those tagged 2 moved as one body. The undoped stacks' and crystalline oxides' values were calculated beforehand in the DFT code, with the same PAW files. A threshold shift is the vacuum step of a blank, which is the same stack with a layer of HfO₂, less this stack's.", "check_against_measurements": "This method missed its check: for six elements, differences between mean shifts were 0.32 V off, where 0.25 was allowed and predicting no change gives 0.44. That supports a large change's direction, and not its size. The other quantities are unchecked. No measured shift was compared for Lu. No measured shift was compared for V.", "limits": "There is no silicon channel, gate metal or fixed charge, and the layer was put at the interface by hand. The potentials have no explicit long-range electrostatics. PET-MAD's energies favour large dipoles more than r²SCAN's do, so it probably exaggerates differences between layers. The slab's free faces can set its gap. The melt's height is fixed by an assumed volume for each oxide, which the added thickness mostly repeats.", "note": "This is one small glass. Its step scatters from glass to glass by 0.6 to 1.2 V, depending on the layer, so only the mean of many is a prediction. A state's shares are as the DFT code divides it among the atoms, and another division would give other shares.", "zero_of_the_shifts": "The blank only adds HfO₂ to HfO₂, which should shift nothing, yet its vacuum step lies 0.26 ± 0.05 V from that of the stack with no layer, for an unknown cause. So the zero of these shifts is unsure by about that much, and those from the blank were mostly more negative than the measured ones. This layer's mean shift is negative from the blank and positive from the stack with no layer, so the calculation doesn't show which way it moves a threshold.", "threshold_shift_of_all_cells_V": {"mean": -0.112, "standard_error": 0.066, "cells": 127, "mean_from_the_stack_with_no_layer": 0.15}, "r2SCAN": {"vacuum_step_hafnia_less_silica_eV": -3.287, "slab_gap_eV": 1.07, "highest_filled_state_shares": {"Si": 0.03, "O": 0.93, "Hf": 0.0, "Lu": 0.04, "V": 0.0}, "lowest_empty_state_shares": {"Si": 0.01, "O": 0.24, "Hf": 0.02, "Lu": 0.0, "V": 0.73}, "threshold_shift_V": 1.891, "largest_force_left_eV_per_angstrom": 0.067, "dopants": {"Lu": {"effective_coordination_number": 4.08, "oxygen_bond_angstrom": 2.123, "share_of_its_oxygens_on_Si": 0.78, "share_of_its_oxygens_on_Hf": 0.11}, "V": {"effective_coordination_number": 4.02, "oxygen_bond_angstrom": 1.725, "share_of_its_oxygens_on_Si": 0.17, "share_of_its_oxygens_on_Hf": 0.65}}, "Si_O_Si_bridges": 42, "oxygens_on_one_Si": 12, "O_O_bonds": 0}, "structure_from_the_learned_potentials": {"cell_angstrom": [10.5, 10.5, 30.0], "elements": "Si O O Si O O O O O O O O O O Si O O O O Si O Si O Si O O O Si O O Si O Si Si O O O O O Si O O Si Si Si Si Si O O O O O O Si Si O O O Si Si Si Si O O O O O O Si Si O O O O Hf O O Hf Hf O O Hf O O O O O Hf Hf O O Hf Hf O O Hf O O O O O Hf O O O Hf Hf Hf O O Hf O O O Hf O O O O O O O O Hf O Hf Hf Hf Hf O O O O O O O O Hf Hf Hf Hf O O O O O O O Lu V O O O O O O V O V V O O O Lu O O O V V O", "tags": "10011111001101001000000010101101100110010001010000011001001111001111100122122122222111111222112121112121222112121222112211221121211122121222111111111111111111111111111111", "positions_angstrom": [[5.02, 4.9, 9.942], [6.033, 1.217, 6.485], [3.886, 8.082, 8.801], [1.181, 0.744, 10.593], [2.109, 9.919, 10.582], [9.043, 2.592, 14.255], [10.373, 0.597, 9.639], [6.261, 3.958, 10.33], [4.447, 2.524, 8.212], [1.002, 2.716, 5.448], [0.978, 10.315, 14.5], [7.046, 1.65, 10.624], [8.086, 0.843, 8.171], [1.391, 7.631, 9.881], [3.244, 1.565, 8.741], [6.092, 9.52, 8.017], [0.33, 4.022, 12.729], [9.304, 9.105, 8.22], [6.905, 5.936, 6.214], [1.547, 9.244, 6.052], [5.449, 5.414, 8.464], [9.769, 4.477, 8.681], [0.288, 3.91, 7.58], [2.596, 6.413, 6.175], [4.266, 2.134, 13.336], [10.462, 9.365, 5.773], [8.111, 9.906, 10.499], [6.982, 0.121, 7.187], [2.231, 3.202, 15.622], [3.531, 4.354, 10.046], [2.14, 1.703, 6.063], [8.305, 3.613, 11.957], [4.706, 5.767, 12.623], [4.805, 9.402, 8.988], [7.857, 9.764, 6.119], [8.709, 3.371, 9.35], [3.167, 5.062, 12.774], [8.753, 5.523, 7.99], [1.642, 5.239, 5.577], [2.301, 9.839, 15.298], [5.622, 3.816, 6.312], [9.032, 7.354, 6.156], [8.516, 5.862, 6.426], [6.761, 0.143, 11.135], [4.952, 2.414, 6.661], [0.143, 10.215, 13.093], [9.152, 8.893, 6.584], [4.192, 6.049, 6.155], [2.104, 0.169, 5.511], [2.278, 7.878, 5.47], [9.487, 4.816, 5.566], [2.307, 1.883, 10.133], [0.44, 8.831, 12.241], [5.515, 5.344, 6.828], [2.284, 7.912, 8.552], [5.475, 9.832, 10.451], [2.138, 6.531, 7.73], [2.01, 1.713, 7.699], [8.969, 10.383, 9.188], [1.627, 8.504, 11.211], [9.332, 3.78, 13.22], [7.63, 3.172, 10.558], [3.814, 0.082, 8.579], [1.738, 9.137, 7.655], [0.221, 4.951, 9.876], [5.945, 0.873, 15.256], [5.132, 6.078, 11.105], [2.794, 7.766, 12.019], [3.655, 8.296, 13.278], [0.465, 4.179, 5.99], [3.65, 2.209, 5.713], [4.806, 7.194, 13.441], [7.341, 10.034, 24.486], [2.093, 3.023, 24.503], [6.98, 8.296, 20.252], [2.093, 10.028, 24.491], [4.536, 6.52, 24.552], [10.368, 8.364, 20.086], [5.966, 3.023, 23.011], [9.78, 3.027, 24.549], [7.34, 3.031, 24.479], [0.72, 10.029, 23.019], [9.782, 6.53, 24.543], [1.931, 4.521, 18.143], [0.687, 0.956, 12.121], [8.699, 9.544, 20.426], [3.439, 5.648, 20.209], [3.794, 3.915, 14.396], [5.283, 4.666, 19.653], [2.093, 6.53, 24.501], [4.537, 3.018, 24.547], [0.722, 3.03, 23.028], [1.413, 4.828, 20.03], [10.052, 1.509, 19.353], [10.106, 4.778, 22.734], [3.694, 9.459, 18.173], [2.129, 8.276, 22.539], [6.239, 6.327, 20.831], [6.172, 10.143, 20.896], [3.528, 0.392, 15.072], [7.377, 8.278, 22.534], [8.36, 5.077, 20.683], [10.104, 8.279, 22.728], [1.289, 3.032, 20.875], [2.132, 4.781, 22.546], [8.635, 8.278, 24.116], [3.385, 1.271, 24.124], [1.536, 1.227, 20.051], [10.093, 8.572, 18.149], [7.379, 4.786, 22.53], [5.329, 1.279, 19.839], [4.536, 10.021, 24.55], [5.092, 2.886, 18.459], [9.782, 10.028, 24.542], [8.632, 1.278, 24.113], [7.376, 1.279, 22.528], [5.127, 0.448, 17.87], [0.973, 6.672, 20.879], [10.105, 1.282, 22.729], [4.849, 1.272, 22.728], [3.737, 5.638, 15.622], [8.788, 7.055, 20.417], [4.854, 4.774, 22.736], [3.385, 8.27, 24.125], [7.276, 4.463, 19.172], [3.215, 7.591, 20.687], [8.632, 4.778, 24.116], [8.6, 1.077, 20.726], [5.967, 10.024, 23.017], [7.358, 1.551, 19.321], [5.476, 3.035, 20.924], [6.497, 0.337, 12.768], [2.129, 1.283, 22.54], [4.853, 8.272, 22.734], [7.369, 2.34, 16.933], [7.342, 6.53, 24.495], [9.98, 4.692, 19.407], [0.723, 6.529, 23.024], [5.972, 6.524, 23.022], [3.388, 4.772, 24.13], [8.796, 3.081, 18.441], [8.521, 10.078, 16.416], [8.498, 4.769, 16.858], [0.712, 10.067, 20.923], [7.348, 8.337, 18.258], [2.192, 9.712, 16.894], [4.502, 8.08, 16.887], [9.112, 10.206, 13.399], [8.044, 0.885, 14.636], [1.524, 3.128, 17.16], [5.464, 4.68, 13.541], [2.749, 8.426, 14.611], [6.478, 6.245, 15.668], [8.897, 7.361, 15.967], [4.183, 9.783, 12.927], [5.05, 3.183, 15.9], [8.672, 8.628, 17.172], [5.073, 5.671, 17.941], [4.914, 6.468, 16.472], [4.834, 0.653, 13.861], [2.15, 8.44, 19.337], [3.435, 0.425, 19.875], [2.026, 1.828, 18.164], [1.705, 4.303, 11.119], [8.746, 5.156, 14.122], [4.761, 8.319, 19.697], [10.344, 2.976, 17.096], [8.175, 5.775, 15.618], [5.719, 2.035, 16.886], [8.732, 3.096, 20.921]]}, "structure_after_r2SCAN": {"cell_angstrom": [10.5, 10.5, 30.0], "elements": "Si O O Si O O O O O O O O O O Si O O O O Si O Si O Si O O O Si O O Si O Si Si O O O O O Si O O Si Si Si Si Si O O O O O O Si Si O O O Si Si Si Si O O O O O O Si Si O O O O Hf O O Hf Hf O O Hf O O O O O Hf Hf O O Hf Hf O O Hf O O O O O Hf O O O Hf Hf Hf O O Hf O O O Hf O O O O O O O O Hf O Hf Hf Hf Hf O O O O O O O O Hf Hf Hf Hf O O O O O O O Lu V O O O O O O V O V V O O O Lu O O O V V O", "tags": "10011111001101001000000010101101100110010001010000011001001111001111100122122122222111111222112121112121222112121222112211221121211122121222111111111111111111111111111111", "positions_angstrom": [[5.082, 4.845, 9.913], [6.033, 1.217, 6.485], [3.886, 8.082, 8.801], [1.199, 0.664, 10.619], [2.153, 9.85, 10.613], [9.149, 2.354, 14.109], [10.394, 0.564, 9.662], [6.331, 3.922, 10.295], [4.447, 2.524, 8.212], [1.002, 2.716, 5.448], [0.979, 10.14, 14.546], [7.045, 1.6, 10.584], [8.086, 0.843, 8.171], [1.386, 7.59, 9.867], [3.244, 1.565, 8.741], [6.092, 9.52, 8.017], [0.487, 3.757, 12.652], [9.304, 9.105, 8.22], [6.905, 5.936, 6.214], [1.547, 9.244, 6.052], [5.449, 5.414, 8.464], [9.769, 4.477, 8.681], [0.288, 3.91, 7.58], [2.596, 6.413, 6.175], [4.332, 1.931, 13.16], [10.462, 9.365, 5.773], [8.143, 9.868, 10.48], [6.982, 0.121, 7.187], [2.341, 2.917, 15.388], [3.606, 4.271, 10.034], [2.14, 1.703, 6.063], [8.418, 3.479, 11.866], [4.802, 5.622, 12.572], [4.805, 9.402, 8.988], [7.857, 9.764, 6.119], [8.743, 3.311, 9.28], [3.253, 4.948, 12.737], [8.753, 5.523, 7.99], [1.642, 5.239, 5.577], [2.354, 9.661, 15.23], [5.622, 3.816, 6.312], [9.032, 7.354, 6.156], [8.516, 5.862, 6.426], [6.792, 0.089, 11.08], [4.952, 2.414, 6.661], [0.189, 10.02, 13.108], [9.152, 8.893, 6.584], [4.192, 6.049, 6.155], [2.104, 0.169, 5.511], [2.278, 7.878, 5.47], [9.487, 4.816, 5.566], [2.303, 1.829, 10.156], [0.583, 8.643, 12.309], [5.515, 5.344, 6.828], [2.284, 7.912, 8.552], [5.482, 9.802, 10.449], [2.138, 6.531, 7.73], [2.01, 1.713, 7.699], [8.986, 10.379, 9.17], [1.709, 8.405, 11.203], [9.473, 3.544, 13.093], [7.676, 3.097, 10.483], [3.814, 0.082, 8.579], [1.738, 9.137, 7.655], [0.198, 4.949, 9.893], [5.981, 0.599, 15.184], [5.201, 6.017, 11.078], [2.921, 7.625, 11.913], [3.731, 8.099, 13.22], [0.465, 4.179, 5.99], [3.65, 2.209, 5.713], [4.878, 7.009, 13.462], [7.576, 9.701, 24.263], [2.328, 2.69, 24.28], [7.203, 7.967, 20.028], [2.328, 9.695, 24.268], [4.771, 6.187, 24.329], [10.586, 8.048, 19.86], [6.2, 2.69, 22.788], [10.015, 2.694, 24.326], [7.575, 2.698, 24.256], [0.955, 9.696, 22.796], [10.017, 6.198, 24.32], [2.069, 4.269, 17.875], [0.698, 0.778, 12.158], [8.922, 9.218, 20.244], [3.641, 5.297, 19.975], [3.894, 3.69, 14.216], [5.475, 4.339, 19.412], [2.328, 6.198, 24.278], [4.771, 2.685, 24.324], [0.957, 2.697, 22.805], [1.608, 4.501, 19.778], [10.241, 1.182, 19.118], [10.34, 4.445, 22.511], [3.918, 9.148, 17.985], [2.364, 7.943, 22.316], [6.471, 5.999, 20.624], [6.394, 9.825, 20.677], [3.541, 0.243, 14.943], [7.612, 7.945, 22.311], [8.56, 4.752, 20.451], [10.338, 7.946, 22.505], [1.519, 2.705, 20.639], [2.367, 4.448, 22.323], [8.87, 7.946, 23.893], [3.62, 0.938, 23.901], [1.721, 0.914, 19.782], [10.284, 8.367, 17.952], [7.614, 4.453, 22.307], [5.516, 0.969, 19.647], [4.771, 9.688, 24.327], [5.206, 2.594, 18.294], [10.017, 9.696, 24.319], [8.867, 0.945, 23.89], [7.611, 0.946, 22.305], [5.311, 0.166, 17.702], [1.19, 6.328, 20.659], [10.339, 0.949, 22.506], [5.084, 0.939, 22.505], [3.884, 5.362, 15.527], [9.021, 6.723, 20.17], [5.089, 4.442, 22.514], [3.62, 7.937, 23.902], [7.472, 4.125, 18.96], [3.43, 7.239, 20.465], [8.867, 4.445, 23.893], [8.784, 0.754, 20.481], [6.201, 9.691, 22.794], [7.544, 1.237, 19.091], [5.714, 2.714, 20.725], [6.563, 0.242, 12.723], [2.364, 0.95, 22.317], [5.087, 7.939, 22.511], [7.505, 2.109, 16.718], [7.577, 6.197, 24.272], [10.175, 4.356, 19.192], [0.958, 6.196, 22.802], [6.206, 6.192, 22.799], [3.623, 4.439, 23.907], [8.972, 2.767, 18.2], [8.633, 9.868, 16.273], [8.701, 4.537, 16.677], [0.935, 9.748, 20.7], [7.541, 8.05, 18.053], [2.355, 9.476, 16.825], [4.706, 7.83, 16.652], [9.15, 9.922, 13.367], [8.066, 0.688, 14.483], [1.673, 2.853, 16.929], [5.569, 4.474, 13.406], [2.786, 8.263, 14.512], [6.668, 5.983, 15.461], [9.096, 7.156, 15.77], [4.312, 9.571, 12.868], [5.164, 2.941, 15.744], [8.858, 8.405, 16.974], [5.333, 5.452, 17.768], [5.114, 6.205, 16.272], [4.871, 0.465, 13.758], [2.364, 8.091, 19.138], [3.626, 0.115, 19.677], [2.22, 1.564, 17.925], [1.755, 4.255, 11.024], [8.96, 4.942, 13.976], [4.971, 7.992, 19.504], [10.498, 2.661, 16.86], [8.378, 5.556, 15.447], [5.851, 1.778, 16.692], [8.95, 2.77, 20.71]]}, "run_times": ["melt and quench of 2 cells with the learned potential PET-MAD, 64 runs (170 atoms): 2,165 to 5,495 s each on 4 vCPUs (AMD EPYC, Intel Xeon).", "r²SCAN relaxation, 128 runs (170 atoms): 115 to 897 s each on 16 vCPUs (AMD EPYC, Intel Xeon).", "HSE06 single point, 4 runs (170 atoms): 672 to 1,406 s each on 16 vCPUs (AMD EPYC, Intel Xeon)."]}